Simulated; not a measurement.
{"formula": "Ti2NiPtSn2", "space_group": "Pm", "property": "spin–orbit splittings at the band edges", "method": {"name": "r²SCAN with spin–orbit coupling", "program": "dft", "known_error": "In our tests on 11 semiconductors with no atom heavier than tellurium, r²SCAN's split-off energies were typically 5% under the measured ones (in Carrier and Wei, arXiv:cond-mat/0403409), while its gaps are usually too narrow, and its spin splittings have had only one test against measurement (Sakano et al., arXiv:1205.3005)."}, "notes": ["The bands, and so the gap, were made self-consistent with spin–orbit coupling, with no atom moved.", "Coordinates of k are in the reciprocal axes of the conventional cell.", "The remaining notes are on the crystal's structure and ground state.", "In an intermetallic compound, boride, carbide or silicide of a transition metal, the gap in r²SCAN can be too wide as well as too narrow."], "caution": "Some of these results are doubtful; see the notes after them.", "values": {"r²SCAN_gap_without_the_coupling_eV": 0.47, "r²SCAN_gap_with_the_coupling_eV": 0.38, "valence_top_at": "Γ", "conduction_bottom_at": "near k = (0.5, 0.48, −0.5)", "valence_spin_splitting_meV": 0, "valence_spin_splitting_coefficient_α_eV_Å": "under 0.05", "conduction_spin_splitting_meV": 10, "conduction_spin_splitting_coefficient_α_eV_Å": 0.16}, "structure": {"cell": {"a": 7.426, "b": 4.276, "c": 14.199, "beta": 99.83}, "sites": [["Ti", "1a", 0, 0, 0], ["Ti", "1a", 0.2443, 0, 0.7514], ["Ti", "1a", 0.4924, 0, 0.502], ["Ti", "1a", 0.7455, 0, 0.2429], ["Ti", "1b", 0.0009, 0.5, 0.5023], ["Ti", "1b", 0.2437, 0.5, 0.2429], ["Ti", "1b", 0.4983, 0.5, 0.0023], ["Ti", "1b", 0.7536, 0.5, 0.7538], ["Ni", "1a", 0.1845, 0, 0.5647], ["Ni", "1a", 0.6855, 0, 0.0619], ["Ni", "1a", 0.9387, 0, 0.8153], ["Ni", "1b", 0.1849, 0.5, 0.0607], ["Pt", "1a", 0.431, 0, 0.3083], ["Pt", "1b", 0.4354, 0.5, 0.8145], ["Pt", "1b", 0.6852, 0.5, 0.5655], ["Pt", "1b", 0.9346, 0.5, 0.3087], ["Sn", "1a", 0.1232, 0, 0.3817], ["Sn", "1a", 0.3694, 0, 0.1159], ["Sn", "1a", 0.6367, 0, 0.88], ["Sn", "1a", 0.8852, 0, 0.6315], ["Sn", "1b", 0.1141, 0.5, 0.878], ["Sn", "1b", 0.36, 0.5, 0.6233], ["Sn", "1b", 0.622, 0.5, 0.3751], ["Sn", "1b", 0.8705, 0.5, 0.1159]], "relaxed_in": "r²SCAN", "starting_structure": "a calculated one from the Open Quantum Materials Database"}, "ground_state": {"method": "r²SCAN", "program": "dft", "energy_above_hull_meV_per_atom": 16, "magnetic_order": "none"}, "notes_on_the_results": {"notes": ["In so narrow a gap the coupling may have inverted the bands, which this calculation doesn't check.", "Without the coupling, neither edge is a threefold level that lies clear of the other bands, so no split-off energy is given.", "Spins at the valence edge: the band's two branches lie within 1 meV of each other. Near Γ they have no splitting that is linear in k, or one with a coefficient under 0.05 eV Å. The fit gives about 0.011, which is too small to be resolved here.", "Spins at the conduction edge: the band's two branches lie 9.9 meV apart. The edge lies 0.031 Å⁻¹ from the zone-boundary point k = (0.5, 0.5, −0.5), where time reversal makes them meet, and 2.1 meV lower than the band there. Near that point they part by 2αk, with a linear coefficient α of 0.16 eV Å roughly across [2 0 1] and next to nothing along it. The spins turn the opposite way to k as k goes round the point, in Dresselhaus's pattern. Their component along any one axis makes up at most 53% of their squared length, with each direction of k weighted by its splitting squared. Rashba's pattern makes up 1% of the spins' squared length, with the same weights."]}, "run_times": {"this_property": ["r²SCAN+SOC single point with band energies (24 atoms, 40 k-points, with a search for the band edges over many further k-points): 3.9 min on 16 vCPUs (AMD EPYC)."]}}